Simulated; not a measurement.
{"formula": "Pd4AlSb", "space_group": "Pnma", "property": "plasma frequency and Fermi velocity", "method": {"name": "r²SCAN", "program": "The DFT code and BoltzTraP2 26.3.1", "known_error": "In our tests on 28 metals, its plasma frequencies missed the measured ones by 13% in the median and were mostly too high, most of all in the magnets Fe and FeSn, at 1.7 and 2.6 times the measured."}, "notes": ["BoltzTraP2 interpolated the bands from 1710 irreducible k-points. The sums over the Fermi surface are at 300 K, without spin–orbit coupling. The plasma frequency is Drude's, unscreened. All electrons are taken to have one mean free path λ, which isn't calculated. Correlations that make electrons heavier are left out."], "values": {"plasma_frequency_eV": 3.48, "rms_fermi_velocity_1e5_m_per_s": 6.29, "resistivity_times_mean_free_path_1e-16_ohm_m2": 26.6, "lowest_plasma_frequency_eV": 3.29, "highest_plasma_frequency_eV": 3.58, "resistivity_times_mean_free_path_along_best_axis_1e-16_ohm_m2": 24.9, "resistivity_times_mean_free_path_along_worst_axis_1e-16_ohm_m2": 30.2}, "structure": {"cell": {"a": 6.897, "b": 3.611, "c": 15.541}, "sites": [["Pd", "4c", -0.0003, 0.25, 0.0663], ["Pd", "4c", 0.0641, 0.25, 0.7932], ["Pd", "4c", 0.1209, 0.25, 0.3474], ["Pd", "4c", 0.1326, 0.25, 0.55], ["Al", "4c", 0.254, 0.25, 0.9445], ["Sb", "4c", 0.2518, 0.25, 0.1871]], "relaxed_in": "r²SCAN", "starting_structure": "a calculated one from the Alexandria database"}, "ground_state": {"method": "r²SCAN", "program": "dft", "energy_above_hull_meV_per_atom": 17, "magnetic_order": "none"}, "notes_on_the_results": {"notes": ["The plasma frequency is 3.58 eV along a, 3.56 along c and 3.29 along b, with a root mean square of 3.48. On their own k-mesh, these sums have 0.19 states per eV and atom at the Fermi level.", "The resistivity times λ is 24.9 × 10⁻¹⁶ Ω m² along a, 25.4 along c and 30.2 along b, with a harmonic mean of 26.6."]}, "run_times": {"this_property": ["r²SCAN single point with band energies, 13 runs (24 atoms, 140 k-points): from 39 s (bands at 51 k-points) to 2.5 min (bands at 320 k-points) on 16 vCPUs (Intel Xeon), summing to 19 min.", "BoltzTraP2, band interpolation and Boltzmann transport, 5 runs (24 atoms): from 4 s (8 bands, 51 irreducible k-points) to 19 s (9 bands, 1,710 irreducible k-points) on 4 vCPUs (AMD EPYC), summing to 38 s.", "Together these used 5.1 vCPU-hours."]}}